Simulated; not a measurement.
{"formula": "LiBaBS3", "space_group": "P2_1/c", "property": "Seebeck coefficient against doping and temperature", "of": {"carriers": "electrons"}, "method": {"name": "Boltzmann equation at a constant relaxation time, on r²SCAN's bands with spin–orbit coupling", "program": "The DFT code and BoltzTraP2 26.3.1", "known_error": "In our only tests with gaps over 1 eV in r²SCAN, on three oxides and TiCoSb, whose gaps reach 2.2 eV, it fell short of all 14 measured coefficients, typically by a third. Our checks add no k-points between the lines that a note describes, so a value can occasionally be off by several times what they show, above all where many bands cross near an edge, as in a supercell."}, "notes": ["Each mass is that of one parabolic band with as many electrons and the same conductivity or Seebeck coefficient.", "The values without an axis are for grains of all orientations side by side. In so low a symmetry the axes are the conductivity's principal ones, which are found anew at each doping and temperature.", "While one sign of carrier conducts, the coefficient depends on how the relaxation time changes with energy, and not on its length. The second set of values has scattering in proportion to the density of states, which in doped crystals missed measurements by more, nearly always falling short, and sometimes had the wrong sign.", "The highest power factor is sought among the dopings of 10¹⁷ to 10²¹ per cm³ that give the coefficient the carriers' own sign, and leave the Fermi level within 0.5 eV of the gap.", "Doping only moves the Fermi level in the static crystal's bands, which is crude at 10²¹ per cm³. Phonon drag and polarons are left out, and whether the crystal can be so doped or so heated isn't calculated.", "The remaining notes are on the crystal's structure and ground state.", "The gap in r²SCAN is typically 20 to 30% too narrow, by our tests."], "structure": {"cell": {"a": 7.616, "b": 8.716, "c": 8.715, "beta": 116.16}, "sites": [["Li", "4e", 0.1146, 0.075, 0.2072], ["Ba", "4e", 0.3139, 0.6315, 0.1894], ["B", "4e", 0.2283, 0.1586, 0.9203], ["S", "4e", 0.0138, 0.1556, 0.7112], ["S", "4e", 0.2857, 0.5158, 0.5475], ["S", "4e", 0.3825, 0.1721, 0.4896]], "relaxed_in": "r²SCAN", "starting_structure": "a measured one from the Crystallography Open Database"}, "values": {"net_doping_per_cm3": [1e+18, 1e+19, 1e+20, 1e+21], "seebeck_coefficient_microvolt_per_K": {"300 K": [-464, -269, -104, -31], "600 K": [-556, -359, -174, -64], "900 K": [-616, -418, -228, -93]}, "seebeck_coefficient_with_scattering_by_density_of_states_microvolt_per_K": {"300 K": [-416, -223, -68, 32], "600 K": [-501, -304, -121, 22], "900 K": [-550, -352, -161, 1]}, "seebeck_coefficient_by_axis_microvolt_per_K": {"best conducting": {"300 K": [-464, -270, -104, -22], "600 K": [-554, -357, -171, -57], "900 K": [-607, -409, -218, -87]}, "second": {"300 K": [-462, -268, -102, -38], "600 K": [-553, -356, -172, -67], "900 K": [-614, -417, -228, -95]}, "third": {"300 K": [-465, -270, -105, -36], "600 K": [-562, -365, -182, -70], "900 K": [-632, -435, -247, -98]}}, "conductivity_over_relaxation_time_1e18_per_ohm_m_s": {"300 K": [0.035, 0.35, 3.3, 21], "600 K": [0.033, 0.32, 3.1, 20], "900 K": [0.028, 0.28, 2.7, 18]}, "conductivity_over_relaxation_time_by_axis_1e18_per_ohm_m_s": {"best conducting": {"300 K": [0.046, 0.45, 4.3, 25], "600 K": [0.042, 0.42, 4.0, 23], "900 K": [0.036, 0.36, 3.4, 21]}, "second": {"300 K": [0.037, 0.36, 3.4, 21], "600 K": [0.033, 0.33, 3.1, 20], "900 K": [0.029, 0.29, 2.7, 18]}, "third": {"300 K": [0.024, 0.24, 2.3, 16], "600 K": [0.022, 0.22, 2.2, 16], "900 K": [0.021, 0.21, 2.0, 15]}}, "fermi_level_above_the_conduction_band_bottom_eV": {"300 K": [-0.07, -0.01, 0.09, 0.35], "600 K": [-0.21, -0.08, 0.06, 0.33], "900 K": [-0.37, -0.19, 0.01, 0.29]}, "conductivity_mass_in_electron_masses": {"300 K": [0.8, 0.8, 0.85, 1.4], "600 K": [0.87, 0.87, 0.91, 1.4], "900 K": [0.99, 1.0, 1.0, 1.6]}, "seebeck_mass_in_electron_masses": {"300 K": [0.79, 0.79, 0.81, 1.0], "600 K": [0.81, 0.81, 0.82, 1.1], "900 K": [0.86, 0.86, 0.88, 1.1]}, "highest_power_factor_over_relaxation_time_1e10_W_per_m_K2_s": {"300 K": 3.7, "600 K": 9.6, "900 K": 17}, "doping_at_that_power_factor_per_cm3": {"300 K": 6e+19, "600 K": 2e+20, "900 K": 3e+20}, "seebeck_coefficient_at_that_power_factor_microvolt_per_K": {"300 K": -134, "600 K": -144, "900 K": -143}, "gap_of_these_bands_eV": 2.48}, "ground_state": {"method": "r²SCAN", "program": "dft", "energy_above_hull_meV_per_atom": 0, "magnetic_order": "none"}, "notes_on_the_results": {"notes": ["The bands have a gap of 2.48 eV, against a gap of 2.48 eV without spin–orbit coupling.", "Within 0.3 eV of their bottom, the conduction bands have minima at the zone-boundary point k = (0.5, 0, 0) (one valley). Here k is in the reciprocal axes of the conventional cell. Valleys with a barrier of under 15 meV between them count as one. Where two bands cross, the interpolation can make the crossing look like a valley.", "The sums count the calculated bands' states within 1.2 eV of the band edges, with BoltzTraP2's limit on the Fermi function's argument (fd._FD_XMAX) set to 60. For the second set, our script finds the mean squared velocity at each energy in bins of 0.005 meV, on up to eight randomly shifted k-meshes.", "BoltzTraP2 interpolated the bands from 364 k-points that symmetry leaves distinct, and misses further points near the edges by about 1 meV. The crystal's lattice planes lie up to 8.7 Å apart, so each k-point near a band edge was put on a line of 12 across the zone, at right angles to those planes. As a check, the sums were repeated with lines of half as many, and with a Fourier series that is smoother from one line to the next, each time with other random shifts. That changes the given tables of Seebeck coefficients and conductivities by 2% or less, with a coefficient's size taken as at least 86 μV/K and at most 500."]}, "run_times": {"this_property": ["r²SCAN+SOC single point with band energies, 2 runs (24 atoms, 20 k-points): 34 s (bands at 32 k-points) and 2.1 min (bands at 105 k-points) on 16 vCPUs (AMD EPYC).", "r²SCAN+SOC single point with band energies, 2 runs (24 atoms, 20 k-points): 3.4 min (bands at 129 k-points) and 3.5 min (bands at 128 k-points) on 16 vCPUs (Intel Xeon).", "BoltzTraP2, band interpolation and Boltzmann transport, 3 runs (24 atoms, 16 bands): from 16 s (364 irreducible k-points) to 21 s (186 irreducible k-points) on 4 vCPUs (Intel Xeon), summing to 54 s.", "BoltzTraP2, band interpolation and search for valleys (24 atoms, 16 bands, 113 irreducible k-points): 3 s on 4 vCPUs (Intel Xeon).", "Together these used 2.6 vCPU-hours."]}}